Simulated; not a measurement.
{"formula": "CoP2", "space_group": "P2_1/c", "property": "point defect", "of": {"defect": "Co vacancy"}, "method": {"name": "r²SCAN supercell at one k-point, searched from several starting structures in PBEsol, corrected for its size, and set against HSE06's band edges", "program": "VASP 6.6.1, with our DFT code for the band edges and the permittivity, and pydefect 0.10.1 for the correction"}, "notes": ["Charges from +3 to −3 were calculated, in a supercell of 72 atoms whose images lie 10.2 Å apart. There, at one mean-value k-point, away from Γ, VASP relaxed 17 defect structures with PBEsol, and then, with r²SCAN, the best at each charge that the defect held. A relaxation stops, often at its first step in the second functional, once it is predicted to gain under 4 meV more in the first or 8 meV in the second, and that gain is counted. One that runs out of steps may have up to 50 meV left. The size correction (after Kumagai and Oba) uses a static permittivity of 27 to 34 by axis.", "Aligned by the mean electrostatic potential, HSE06's valence-band top lies 0.35 eV below r²SCAN's, and its conduction-band bottom 0.12 eV below r²SCAN's, whose gap is 0.54 eV with the supercell's settings. Unless it is said below, a deep level stays put while those edges move, so its depth changes by that edge's shift.", "This method has missed carriers that trap themselves on low-spin Co in its oxides, so it may miss one on Co here, and a level near a band edge may in truth be deeper.", "Two or more of the vacancy's holes can bond the anions around it in many ways, and the search began from few of those. In our tests on cations' vacancies a wider one lowered some states by over 1 eV, and changed the stable charges of 25 of 38, mostly by adding a positive one low in the gap. So at the charges that hold that many holes the energy may be too high, and a stable charge or a level may be missing or wrong."], "caution": "Some of these results are doubtful; see the notes after them.", "structure": {"cell": {"a": 5.519, "b": 5.523, "c": 5.586, "beta": 114.34}, "sites": [["Co", "4e", 0.2279, 0.0019, 0.2123], ["P", "4e", 0.1607, 0.1279, 0.8187], ["P", "4e", 0.3424, 0.6262, 0.1327]], "relaxed_in": "r²SCAN", "starting_structure": "a measured one from the Crystallography Open Database"}, "values": {"host_band_gap_eV": 0.77, "stable_charges": [1, 0], "further_charges_may_be_stable": true, "transition_levels": [{"charges": "+1/0", "above_valence_band_eV": 0.49, "below_conduction_band_eV": 0.27}], "formation_energy_with_fermi_level_at_valence_band_top_eV": {"+3": 4.08, "+1": 3.63, "0": 4.12}, "formation_energy_with_fermi_level_in_mid_gap_eV": 4.01, "growth_for_these_energies": {"favours_the_defect": "most", "chemical_potentials_from_elements_at_0_K_eV": {"Co": -0.58}, "in_equilibrium_with": ["solid CoP₃ from the Materials Project"]}, "opposite_growth": {"chemical_potentials_from_elements_at_0_K_eV": {"Co": -0.46}, "in_equilibrium_with": ["solid CoP from the Materials Project"], "adds_to_formation_energy_eV": 0.12}, "unpaired_electrons": {"+1": 0, "0": 1}}, "ground_state": {"method": "r²SCAN", "program": "our DFT code", "energy_above_hull_meV_per_atom": 0, "magnetic_order": "none"}, "notes_on_the_results": {"notes": ["At a charge of 0 the electron has a wide orbital made of the band's own states, so that electron's energy is counted from the conduction-band bottom, and moves with it from r²SCAN to HSE06.", "At a charge of +1, its 6 nearest P (at first 2.19 to 2.28 Å away) move by up to 0.1 Å outwards and 0.2 Å inwards, and its nearest Co (at first 2.65 Å away) moves by under 0.05 Å on average. At a charge of 0, with one unpaired electron and 39% of the atoms' spin on one Co and one P, its 6 nearest P (at first 2.19 to 2.28 Å away) move by up to 0.1 Å outwards and 0.1 Å inwards, and its nearest Co (at first 2.65 Å away) moves by under 0.05 Å on average.", "The following capture's numbers are only for information, and aren't settled, since a carrier has a wide orbital, which so small a cell confines. At a charge of 0 the defect can capture a hole from the valence-band top, which frees 0.50 eV. The atoms then move, by 1.0 amu^½ Å in mass-weighted distance, and give 0.10 eV to phonons, so the emission peaks at 0.40 eV. Of that relaxation, 0.03 eV is the correction for the cell's size, mostly for the ions' polarisation beyond it. The motion and its forces are only those within the cell. They relax too little within the cell for the phonons' energy to be told from noise, but by a classical estimate the band is 0.17 eV wide at half its height at 300 K. As it came, that energy is 34 meV, for a Huang–Rhys factor of 2.9, which is only for information. The two states' parabolas cross 0.41 eV up, which is the classical barrier to capture without light. Any error in HSE06's gap passes into these energies.", "These further numbers aren't settled. A state at a charge of −2 isn't counted, since a carrier is too loosely held for this method to be trusted on its energy. If it is counted, then by r²SCAN's own states, at +3, +1, 0, −1, −2 and −3, (0/−2) lies 0.08 eV below the conduction-band bottom. A carrier in a wide orbital is counted from its band edge there, and moves with it from r²SCAN to HSE06. The energy of so spread an electron depends on the cell. At its one k-point, the perfect crystal's lowest empty level lies 0.03 eV above the conduction-band bottom.", "At a charge of +3, where it isn't stable, the last carriers may be the band's own, which only so small a cell holds near the defect. HSE06 may make the gap of a non-magnetic compound of Co far too wide, as it does pyrite's by over 1 eV, so levels may lie nearer one edge or both than is given. The edges' error also passes into the formation energies of charged states, and of those with a shallow or localised carrier.", "The remaining notes are on the crystal's structure and ground state.", "Learned potentials relaxed some other structures of this formula and put them higher, and DFT didn't calculate them, so one may still be lower.", "At its size, the gap in r²SCAN is typically 20 to 40% too narrow, by our tests, and can be under half the real one."], "on_the_method": {"known_error": "This sort of defect wasn't checked systematically, but donors' levels deeper than 0.1 eV were 0.4 eV from measured ones on average, and anion vacancies' 0.6 eV; formation energies were 0.5 eV off for Schottky and Frenkel pairs, nearly all in halides, and a like calculation of neutral oxygen vacancies was 0.8 eV off."}}, "run_times": {"this_property": ["Our DFT code, r²SCAN single point (12 atoms, 60 k-points): 7 s on 4 vCPUs (AMD EPYC).", "Our DFT code, HSE06 single point with band energies (12 atoms, 90 k-points, bands at 9 k-points): 2.9 min on 16 vCPUs (AMD EPYC).", "Our DFT code, r²SCAN single point with band energies (12 atoms, 144 k-points, bands at 4 k-points): 14 s on 4 vCPUs (AMD EPYC).", "Our DFT code, r²SCAN DFPT Γ-point phonons, permittivity and Born charges with their ground state (12 atoms, 252 k-points, further k-points of its own for the field's response): 74 s on 16 vCPUs (AMD EPYC).", "pydefect, finite-size charge corrections, 22 runs: 2 to 3 s each on 4 vCPUs (AMD EPYC), summing to 57 s.", "Its runs, timed or not, include those on the perfect crystal, and any on an element, but not those behind its hull of competing phases."]}}